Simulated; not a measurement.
{"formula": "Mg10In6Ga", "space_group": "P-31m", "property": "Bader charges", "method": {"name": "r²SCAN, with Bader's analysis of the density", "program": "our DFT code", "known_error": "In our tests on over 100 crystals, our DFT code's and VASP's mean charges of an element differed by 0.01 e in the median, and by about 0.3 e at most, in perchlorates, where our DFT code's match a calculation with all the electrons."}, "notes": ["A Bader charge is not an oxidation state: in a salt it's usually smaller, and in an alloy it also counts how the atoms share the space.", "Our own script averages the atoms' charges, and gives any maximum of the density on a bond between two like atoms of a non-metal or metalloid to those atoms.", "Electrons between the atoms, as in an electride, count as an atom's unless the density has a maximum there."], "structure": {"cell": {"a": 8.645, "c": 6.007}, "sites": [["Mg", "2c", "1/3", "2/3", 0], ["Mg", "2d", "1/3", "2/3", 0.5], ["Mg", "6k", 0.2641, 0, 0.2742], ["In", "6k", 0.3866, 0, 0.7587], ["Ga", "1a", 0, 0, 0]], "relaxed_in": "r²SCAN", "starting_structure": "a calculated one from the Alexandria database"}, "values": {"mean_charges_e": {"Mg": 1.44, "In": -2.12, "Ga": -1.67}, "mean_basin_volumes_Å3": {"Mg": 8.3, "In": 44.7, "Ga": 37.3}}, "ground_state": {"method": "r²SCAN", "program": "our DFT code", "energy_above_hull_meV_per_atom": 59, "magnetic_order": "none"}, "run_times": {"this_property": ["Our DFT code, r²SCAN single point with Bader charges (17 atoms, 288 k-points): 24 s on 16 vCPUs (Intel Xeon)."]}}